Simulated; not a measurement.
{"formula": "RbPaVO4", "space_group": "Imma", "property": "effective masses", "method": {"name": "r²SCAN+U without spin–orbit coupling or phonons, as the bare bands' conductivity masses, averaged over each edge's carriers at 300 K", "program": "The DFT code and BoltzTraP2 26.3.1"}, "notes": ["A carrier's mass is the harmonic mean over directions.", "The distance to the next band is the least at one k-point, among the states within 0.1 eV of the edge.", "The moments are held in their order, which a real crystal may have lost at 300 K. Another order, even of nearly the same energy, can halve or double a heavy mass.", "Values are capped at 50 mₑ. A heavier mass is only rough, and the interpolation's noise can make it far too light.", "These masses can depend strongly on the U, and with the same U two codes differed by a quarter in one of our tests. Real carriers in such a crystal may hop as small polarons, which are left out.", "In reality an actinide's 5f bands are much changed by spin–orbit coupling and by correlation, which are left out, so the figures for any edge that is made of them are only a rough guide.", "The remaining notes are on the crystal's structure and ground state.", "Few compounds of Pa have been made, so a missing competing phase is likelier than usual.", "In our tests on oxides, the gap in r²SCAN with a U missed measured ones by 0.5 eV on average, and was about as often too wide as too narrow.", "r²SCAN+U can choose the wrong magnetic order, or give one to a crystal that really has none."], "caution": "Some of these results are doubtful; see the notes after them.", "structure": {"cell": {"a": 7.255, "b": 7.29, "c": 8.747}, "sites": [["Rb", "4e", 0, 0.25, 0.6146], ["Pa", "4a", 0, 0, 0], ["V", "4c", 0.25, 0.25, 0.25], ["O", "8h", 0, 0.0641, 0.234], ["O", "8i", 0.1818, 0.25, 0.0052]], "relaxed_in": "r²SCAN+U (U = 1 eV on V)", "starting_structure": "a calculated one from the Alexandria database"}, "values": {"electron_mass_mₑ": 12, "electron_masses_by_direction_mₑ": {"along b": 5.5, "along a": 18, "along c": "over 50"}, "electron_density_of_states_mass_mₑ": 11, "effective_density_of_conduction_states_at_300_K_per_cm3": 9.6e+20, "distance_to_the_next_conduction_band_of_its_spin_eV": 0.0, "hole_mass_mₑ": 12, "hole_masses_by_direction_mₑ": {"along a": 4.0, "along b": "over 50", "along c": "over 50"}, "hole_density_of_states_mass_mₑ": 12, "effective_density_of_valence_states_at_300_K_per_cm3": 1.1e+21, "distance_to_the_next_valence_band_of_its_spin_eV": 0.06}, "ground_state": {"method": "r²SCAN+U", "program": "dft", "energy_above_hull_meV_per_atom": 217, "magnetic_order": "antiferromagnetic", "kind_of_order_is_decided_in_this_method": false}, "notes_on_the_results": {"notes": ["Electrons: 5.54 mₑ along b, 18.5 along a and 180 along c, with a harmonic mean of 12.5. Their density-of-states mass, with all bands and valleys, is 11.4 mₑ. At the edge's own wavevector, the next band of its spin lies 0.06 eV higher. Among the states within 0.1 eV of the edge, that vertical distance falls to zero.", "Holes: 4.00 mₑ along a, 170 along b and 710 along c, with a harmonic mean of 11.7. Their density-of-states mass, with all bands and valleys, is 12.5 mₑ. At the edge's own wavevector, the next band of its spin lies 0.07 eV lower. Among the states within 0.1 eV of the edge, that vertical distance falls to about 0.06 eV.", "The gap of these bands, 1.40 eV, is well under HSE06's, 2.65, but HSE06 can overstate the gaps of such compounds, so either may be the nearer.", "The magnetic cell is twice as large as the crystal's primitive cell. That folds the bands, so the next band can be the same one, brought from another wavevector.", "The remaining notes are on the crystal's structure and ground state.", "The magnetic order is undecided, since the lowest states are too close to rank with confidence.", "The gap depends on the order: in r²SCAN+U and on the same k-points, another state, with a net moment of 3.0 μB per formula unit, has a gap that is 0.06 eV narrower."], "on_the_method": {"known_error": "We have no test on magnets or on bands as narrow as its electrons' and holes', whose masses depend strongly on the functional and the U, and whose real carriers often hop as small polarons."}}, "run_times": {"this_property": ["r²SCAN+U single point with band energies, 5 runs (28 atoms, 96 k-points, spin-polarised): from 66 s (bands at 30 k-points) to 5.5 min (bands at 320 k-points) on 16 vCPUs, summing to 16 min.", "BoltzTraP2, band interpolation and Boltzmann transport (28 atoms, 28 bands, 309 irreducible k-points): 8 s on 4 vCPUs (AMD EPYC).", "Together these used 4.2 vCPU-hours."]}}